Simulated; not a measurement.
{"formula": "Al0.867B0.133N", "space_group": "P6_3mc", "property": "random alloy", "of": {"alloy": "Al1-xBxN", "x": 0.133}, "method": {"name": "r²SCAN on a special quasirandom cell of 120 atoms, at 0 K and without the entropy of mixing; the gap is HSE06's without spin–orbit coupling, self-consistent on one k-point, plus what a dense mesh adds in the end members, and with degenerate band edges averaged", "program": "The DFT code, and icet 4.0 for the arrangement", "known_error": "In our tests on 14 alloys of tetrahedral semiconductors, the gap (with spin–orbit coupling, where that was calculated) was on average 0.2 eV narrower than the measured one (mostly at low temperature); and two nitrides' bowing was on average 0.4 eV too small."}, "notes": ["The distances are means over each shared site's 4 nearest atoms.", "The formation energy is relative to fcc Al, α-rhombohedral B and N₂ molecules.", "Our list of phases has no other structure of this formula, so none was compared."], "values": {"band_gap_eV": 5.76, "band_gap_with_spin_orbit_eV": 5.76, "gap_type": "direct", "valence_top_at": "Γ", "conduction_bottom_at": "Γ", "gaps_to_the_conduction_edge_at_other_points_eV": {"K": 6.18}, "bowing_at_this_x_eV": 3.8, "end_members_gaps_in_this_structure_eV": {"AlN": 5.6, "BN": 6.53}, "mixing_energy_meV_per_atom": 112.5, "interaction_parameter_eV_per_shared_site": 1.946, "formation_energy_eV_per_atom": -1.474, "density_g_per_cm3": 3.31, "volume_Å3_per_atom": 9.75, "volume_above_vegards_law_percent": 0.4, "mean_nearest_neighbour_distances_Å": {"Al–N": 1.88, "B–N": 1.67}}, "structure": {"cell": {"a": 3.039, "c": 4.874}, "sites": [[{"Al": 0.867, "B": 0.133}, "2b", "1/3", "2/3", 0], ["N", "2b", "1/3", "2/3", 0.3811]], "relaxed_in": "r²SCAN", "starting_structure": "one between the relaxed AlN and BN, both begun in the structure of AlN, which is a measured one from the Crystallography Open Database"}, "ground_state": {"method": "r²SCAN", "program": "dft", "energy_above_hull_meV_per_atom": 123}, "notes_on_the_results": {"notes": ["The bowing is of the gap at Γ, which is 5.60 eV in AlN and 10.10 in BN.", "Among measured and predicted phases the hull is of AlN (P6_3mc) and BN (P6_3/mmc), and lies 11 meV per atom below the end members in this structure, from which the mixing energy is taken.", "The structure is the supercell's average, in AlN's symmetry, and the atoms lie up to 0.30 Å from its sites. A learned potential took the relaxation's first steps, and DFT finished it."]}, "run_times": {"this_property": ["r²SCAN single point, 6 runs (4 atoms): from 4 s (320 k-points, spin-polarised) to 5 s (1,152 k-points) on 4 vCPUs, summing to 25 s.", "r²SCAN relaxation, 2 runs (4 atoms, 5 steps): 4 s (486 k-points) and 5 s (320 k-points) on 4 vCPUs.", "r²SCAN relaxation (120 atoms, 2×2×2 k-mesh, 4 steps): 33 s on 16 vCPUs (AMD EPYC).", "r²SCAN single point with band energies, 7 runs (4 atoms): from 3 s (486 k-points, bands at 22 k-points) to 6 s (320 k-points, bands at 3 k-points) on 4 vCPUs, summing to 30 s.", "r²SCAN single point with band energies (120 atoms, 1 k-point, bands at 5 k-points): 19 s on 16 vCPUs (AMD EPYC).", "The learned potential PET-MAD, first guess at the structure, which DFT may not use (4 atoms): 13 s on 4 vCPUs (Intel Xeon).", "The learned potential PET-MAD, relaxations of the shaken end members, with the choice of their supercell (120 atoms): 43 s on 4 vCPUs (Intel Xeon).", "HSE06 single point with band energies, 4 runs (4 atoms, bands at 3 k-points): from 3 s (320 k-points) to 5 s (30 k-points) on 16 vCPUs (AMD EPYC), summing to 15 s.", "icet and the learned potential PET-MAD, search for a special quasirandom structure, and its relaxation to start DFT from (120 atoms): 48 s on 4 vCPUs (Intel Xeon).", "r²SCAN+SOC single point with band energies, 2 runs (4 atoms, 30 k-points, bands at 3 k-points): 4 to 5 s each on 4 vCPUs (AMD EPYC).", "HSE06 single point with unfolded bands (120 atoms, 1 k-point, bands at 3 k-points): 6.5 min on 16 vCPUs (AMD EPYC).", "Together these used 2.2 vCPU-hours.", "Its runs, timed or not, include those on its pure end members."]}}